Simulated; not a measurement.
{"formula": "Sr2Pd4AgGa3", "space_group": "P-4m2", "property": "orbital make-up of the electronic states", "method": {"name": "r²SCAN, with Löwdin's projections of the states", "program": "our DFT code", "known_error": "In our tests on 61 crystals, our DFT code and VASP agreed within 0.05 eV on a centre and 1 point on a share nine times in ten, but another choice of orbitals often changes a share by 10 to 60% of itself, and typically moves a centre by 0.1 eV, or by 0.3 for an early metal's d and 0.7 for a metal's p."}, "notes": ["Our DFT code projects the states on free atoms' orbitals, made orthogonal by Löwdin's method, and our own script averages over energy, so counts and shares are approximate.", "A shell's centre is the mean energy of the middle 80% of its filled states, over all its element's atoms, and its marks are the means around their 10% and 90% points. Its count includes its share of the bonds, so a formally empty shell has one too.", "Energies are from the Fermi level, and states are counted down to −12 eV, or −17 for Ga 4s and Ga 4p. A shell may have gaps between its marks, so its centre is a mean and needn't be a level. Weight in a distant band can pull a mark far out, and the centre too.", "Densities of states are of both spins, and are converged to about 5%, except beside narrow peaks and in dips. Those at the Fermi level are averaged over about 0.1 eV, so beside a steep edge they take in its tail.", "The rest of the states lies in shells that aren't named, such as most elements' outer s, or in no orbital, as between the atoms. Most metals' empty p shells aren't projected on, so their neighbours' counts and shares take in part of that weight.", "The empty d shell of Sr is projected on for the shares, and not for the counts.", "The d shell of Sr is wide enough to take in part of the neighbours' states, so its weight at the Fermi level can be too high."], "values": {"filled_shells": {"Pd 4d": {"electrons_per_atom": 9.4, "centre_eV": -3.2, "lower_mark_eV": -4.6, "upper_mark_eV": -2.1}, "Ag 4d": {"electrons_per_atom": 9.8, "centre_eV": -4.89, "lower_mark_eV": -5.3, "upper_mark_eV": -2.8}, "Ga 4s": {"electrons_per_atom": 1.4, "centre_eV": -6.48, "lower_mark_eV": -7.9, "upper_mark_eV": -1.6}, "Ga 4p": {"electrons_per_atom": 2.3, "centre_eV": -2.67, "lower_mark_eV": -4.8, "upper_mark_eV": -0.3}}, "states_at_the_fermi_level_per_eV_per_atom": 0.47, "mean_states_per_eV_per_atom_in_ranges_from_the_fermi_level": {"−1.5 to 0 eV": 0.36, "−0.3 to 0 eV": 0.45, "0 to 0.3 eV": 0.47, "0 to 1.5 eV": 0.46}, "shares_at_the_fermi_level_percent": {"Ga 4p": 42, "Pd 4d": 21, "Sr 4d": 18, "Ga 4s": 5, "Ag 4d": 1, "the rest": 13}, "states_at_the_fermi_level_per_eV_per_atom_of_its_element": {"Sr 4d": 0.42, "Pd 4d": 0.25, "Ag 4d": 0.058, "Ga 4s": 0.073, "Ga 4p": 0.65}}, "structure": {"cell": {"a": 4.415, "c": 10.394}, "sites": [["Sr", "2g", 0, 0.5, 0.2489], ["Pd", "1a", 0, 0, 0], ["Pd", "1b", 0.5, 0.5, 0], ["Pd", "2g", 0, 0.5, 0.6437], ["Ag", "1c", 0.5, 0.5, 0.5], ["Ga", "1d", 0, 0, 0.5], ["Ga", "2g", 0, 0.5, 0.8823]], "relaxed_in": "r²SCAN", "starting_structure": "a calculated one from the Alexandria database"}, "ground_state": {"method": "r²SCAN", "program": "our DFT code", "energy_above_hull_meV_per_atom": 63, "magnetic_order": "none"}, "notes_on_the_results": {"notes": ["Within 1.5 eV of the Fermi level the density of states, per eV and atom and averaged over about 0.1 eV, is highest (0.50) at +0.95 eV. Within 1.5 eV of the Fermi level it is lowest (0.26) at −0.60 eV."]}, "run_times": {"this_property": ["Our DFT code, r²SCAN single point with density of states, 2 runs (10 atoms, 256 k-points, 1,575-point k-mesh for the density of states): 34 to 35 s each on 16 vCPUs (AMD EPYC).", "Of these, the runs added for the analysis of the shells (methods run: r²SCAN) used 9.3 vCPU-minutes.", "Of these, the runs added for the analysis of the Fermi level (methods run: r²SCAN) used 9.1 vCPU-minutes.", "A calculation may also rest on runs that weren't added for it."]}}